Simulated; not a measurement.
{"formula": "LaBi3", "space_group": "Pm-3m", "property": "orbital make-up of the electronic states", "method": {"name": "r²SCAN+rVV10, with Löwdin's projections of the states", "program": "our DFT code", "known_error": "In our tests on 61 crystals, our DFT code and VASP agreed within 0.05 eV on a centre and 1 point on a share nine times in ten, but another choice of orbitals often changes a share by 10 to 60% of itself, and typically moves a centre by 0.1 eV, or by 0.3 for an early metal's d and 0.7 for a metal's p."}, "notes": ["Our DFT code projects the states on free atoms' orbitals, made orthogonal by Löwdin's method, and our own script averages over energy, so counts and shares are approximate.", "A shell's centre is the mean energy of the middle 80% of its filled states, over all its element's atoms, and its marks are the means around their 10% and 90% points. Its count includes its share of the bonds, so a formally empty shell has one too.", "Energies are from the Fermi level, and states are counted down to −12 eV, or −17 for La 5d, Bi 6s and Bi 6p. A shell may have gaps between its marks, so its centre is a mean and needn't be a level. Weight in a distant band can pull a mark far out, and the centre too.", "Densities of states are of both spins, and are converged to about 5%, except beside narrow peaks and in dips. Those at the Fermi level are averaged over about 0.1 eV, so beside a steep edge they take in its tail.", "The rest of the states lies in shells that aren't named, such as most elements' outer s, or in no orbital, as between the atoms. Most metals' empty p shells aren't projected on, so their neighbours' counts and shares take in part of that weight.", "The d shell of La is wide enough to take in part of the neighbours' states, so its weight in the filled states and at the Fermi level can be too high.", "The f shell of La is empty in the free atom, so its count is mixed in from other states, and its weight in the filled states and at the Fermi level depends much on the projection.", "These states are calculated without spin–orbit coupling, which would split Bi 6p."], "structure": {"cell": {"a": 4.976}, "sites": [["La", "1a", 0, 0, 0], ["Bi", "3c", 0, 0.5, 0.5]], "relaxed_in": "r²SCAN+rVV10", "starting_structure": "a calculated one from the Materials Project"}, "values": {"filled_shells": {"La 5d": {"electrons_per_atom": 2.1, "centre_eV": null, "lower_mark_eV": null, "upper_mark_eV": -0.5}, "La 4f": {"electrons_per_atom": 0.2, "centre_eV": -1.12, "lower_mark_eV": -4.1, "upper_mark_eV": -0.2}, "Bi 6s": {"electrons_per_atom": 1.8, "centre_eV": -10.92, "lower_mark_eV": -12.3, "upper_mark_eV": -6.6}, "Bi 6p": {"electrons_per_atom": 3.2, "centre_eV": -2.73, "lower_mark_eV": -5.5, "upper_mark_eV": -0.6}}, "states_at_the_fermi_level_per_eV_per_atom": 0.54, "mean_states_per_eV_per_atom_in_ranges_from_the_fermi_level": {"−1.5 to 0 eV": 0.63, "−0.3 to 0 eV": 0.53, "0 to 0.3 eV": 0.53, "0 to 1.5 eV": 0.58}, "shares_at_the_fermi_level_percent": {"Bi 6p": 65, "La 5d": 19, "La 4f": 8, "Bi 6s": 5, "the rest": 4}, "states_at_the_fermi_level_per_eV_per_atom_of_its_element": {"La 5d": 0.42, "La 4f": 0.17, "Bi 6s": 0.033, "Bi 6p": 0.47}}, "ground_state": {"method": "r²SCAN+rVV10", "program": "our DFT code", "energy_above_hull_meV_per_atom": 28, "magnetic_order": "none"}, "notes_on_the_results": {"notes": ["Part of La 5d lies far down, among the s bands, which pull its lower mark down to −9.7 eV, and can pull its centre too, which comes out at −2.91 eV, so neither is given as a value.", "Within 1.5 eV of the Fermi level the density of states, per eV and atom and averaged over about 0.1 eV, is highest (1.27) at the upper end of that range. Within 1.5 eV of the Fermi level it is lowest (0.41) at +0.45 eV.", "The remaining notes are on the crystal's structure and ground state.", "Spin–orbit coupling takes the ground state's density of states at the Fermi level from 0.54 to 0.65 per eV per atom."]}, "run_times": {"this_property": ["Our DFT code, r²SCAN+rVV10 single point with density of states (4 atoms, 7×7×7 k-mesh, 13×13×13 k-mesh for the density of states): 15 s on 4 vCPUs (AMD EPYC)."]}}